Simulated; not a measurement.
{"material": "amorphous In₁₉Ge₁₃Se₆₈", "family": "infrared chalcogenide glasses", "design": {"base": "Se", "second": "Ge", "second_percent": 13, "third": "In", "third_percent": 19, "fourth": null, "fourth_percent": 0}, "nominal_atomic_percent": {"Ge": 13.0, "In": 19.0, "Se": 68.0}, "method": "One cell of this glass, which learned potentials quenched from the melt and DFT then relaxed. One cell's values scatter about the glass's. The melts were cooled under a load, which was chosen to bring six trial glasses near their measured densities. So fast a quench leaves more disorder than a real glass has, and the composition may really crystallise or unmix. VASP then calculated the cells in r²SCAN+rVV10 at one k-point, without spin. A cell counts as relaxed if no force is over 0.15 eV/Å. A learned potential proposes how the ions follow a strain or a field, and directions in which it slides are pinned. That can leave one cell's modulus a fifth too high. The moduli are Voigt's averages, an upper bound. Neighbours are counted within 0.4 Å of the sum of their covalent radii but not across four-membered rings, and their means are over the atoms. The mean bond length averages each kind of bond's median. The formation energy is from the elements' crystals and molecules, whose runs had their own cutoff and k-meshes, with no correction. The electrons' responses are plain r²SCAN's. The spectrum is of independent electrons on a finer mesh, with the empty bands raised by HSE06's shift. Tauc's line is fitted where α is 100,000 to 400,000 per cm. The index is at 1550 nm, from that spectrum alone. The index leaves out the defects' absorption, below the Tauc gap or under 0.25 eV in r²SCAN. A nearly gapless cell's index can be a fifth from the others'.", "check_against_measurements": {"summary": "Against measurements on chalcogenide films and glasses, this method's mean error, and its root-mean-square error in a change, were: density 3% low and 4% (32 cases, and 1 with no value); Young's modulus 14% low and 20% (32 cases); index 7% high and 11% (18 cases); dielectric constant κ 4% high and 24% (8 cases, and 2 with no value); Tauc gap 22% low and 29% (27 cases). Over amorphous materials of all sorts, they were 1% high and 2% for 50 bond lengths, and 1% high and 13% for 53 coordination numbers. Between like materials the Tauc gap did no better than predicting no change. There were too few cases to judge dielectric constant κ. No formation energy or thermal conductivity was compared.", "properties": {"density": {"bar": "met", "least_change_taken_as_resolved": "10%"}, "Young's modulus": {"bar": "missed, with an error in a change of 20%, against a bar of 13% and 44% for predicting no change", "least_change_taken_as_resolved": "22%"}, "refractive index": {"bar": "missed, with an error in a change of 11%, against a bar of 3.5% and 22% for predicting no change", "least_change_taken_as_resolved": "13%"}, "mean bond length": {"bar": "missed, with an error in a change of 2.7% among films, against a bar of 2% and 22% for predicting no change", "least_change_taken_as_resolved": "4%"}, "mean coordination number": {"bar": "missed, with an error in a change of 13% (15% among films), against a bar of 10% and 69% for predicting no change", "least_change_taken_as_resolved": "17%"}}, "failed": {"Tauc gap, between like materials": "an error in a change of 29%, against a bar of 9% and 24% for predicting no change"}}, "atoms_in_the_cell": {"Ge": 13, "In": 20, "Se": 70}, "density_g_per_cm3": 4.86, "youngs_modulus_gpa": 25.051, "mean_coordination": 3.146, "mean_bond_length_angstrom": 2.576, "formation_energy_ev_per_atom": -0.351, "bulk_modulus_gpa": 19.081, "shear_modulus_gpa": 9.777, "failures": [], "structure_from_the_learned_potential": {"cubic_cell_side_angstrom": 14.347, "positions_angstrom": {"Ge": [[5.821, 2.563, 9.868], [1.897, 1.737, 13.499], [11.252, 12.072, 10.697], [0.407, 0.577, 1.651], [6.151, 3.626, 6.223], [1.51, 13.396, 7.661], [5.498, 9.697, 5.675], [13.542, 4.551, 4.033], [4.789, 3.948, 12.585], [11.739, 5.307, 10.92], [7.111, 1.555, 3.166], [10.341, 0.498, 12.568], [8.834, 6.813, 1.434]], "In": [[8.27, 14.017, 0.405], [12.49, 5.184, 7.161], [10.133, 3.875, 4.193], [1.418, 9.253, 3.522], [13.089, 1.636, 5.664], [0.265, 11.346, 0.7], [14.224, 12.68, 4.097], [12.448, 12.49, 7.446], [4.065, 11.128, 13.306], [7.621, 12.095, 4.216], [5.351, 13.391, 6.788], [7.515, 9.131, 13.175], [3.8, 7.527, 12.326], [5.995, 4.975, 2.947], [0.115, 7.711, 13.603], [3.656, 13.901, 10.814], [12.2, 8.316, 2.211], [8.684, 11.316, 7.663], [0.345, 6.61, 9.914], [11.602, 8.86, 8.406]], "Se": [[9.854, 10.322, 11.673], [13.94, 0.39, 8.141], [3.081, 0.419, 6.637], [5.711, 0.309, 9.33], [2.584, 6.853, 8.487], [12.202, 13.33, 12.409], [1.962, 1.539, 11.166], [12.789, 9.663, 14.301], [9.743, 8.497, 2.774], [12.449, 2.703, 3.118], [1.49, 9.236, 11.839], [10.164, 6.547, 7.823], [10.484, 2.276, 10.996], [3.244, 3.531, 14.28], [4.975, 13.446, 12.983], [2.1, 7.851, 1.334], [7.259, 3.626, 8.344], [4.409, 6.221, 9.752], [13.171, 6.055, 1.044], [13.047, 13.241, 1.613], [11.91, 13.666, 5.111], [9.618, 5.576, 9.876], [9.315, 1.372, 3.745], [11.021, 3.901, 12.665], [10.991, 3.021, 6.679], [4.858, 11.758, 4.674], [3.694, 3.913, 10.3], [6.545, 2.442, 12.118], [5.594, 1.627, 5.024], [10.933, 10.46, 6.439], [0.696, 5.487, 2.434], [4.77, 9.593, 7.941], [9.176, 9.34, 9.674], [1.11, 0.761, 3.91], [1.484, 11.486, 12.664], [14.153, 2.31, 0.132], [13.01, 10.86, 9.695], [9.287, 11.568, 0.844], [9.696, 4.68, 1.621], [0.636, 11.559, 6.405], [13.792, 7.591, 7.566], [5.48, 9.542, 11.592], [4.041, 4.725, 6.236], [0.35, 3.895, 5.98], [7.1, 10.6, 0.929], [6.008, 11.461, 8.612], [9.172, 7.234, 13.43], [5.767, 5.947, 13.069], [3.609, 4.464, 3.944], [10.008, 11.935, 3.055], [2.045, 11.576, 2.58], [2.35, 12.146, 9.473], [7.64, 5.032, 5.054], [6.56, 7.244, 1.965], [6.417, 2.933, 1.426], [11.849, 6.11, 4.572], [10.269, 1.274, 0.437], [8.003, 13.58, 6.335], [8.274, 13.764, 12.181], [1.614, 5.949, 12.241], [7.816, 9.639, 5.497], [2.363, 14.163, 0.468], [13.405, 4.238, 9.612], [12.547, 7.462, 11.406], [13.31, 9.707, 4.067], [2.442, 8.037, 5.486], [10.183, 13.322, 9.044], [4.004, 8.926, 0.417], [6.448, 13.765, 2.244], [4.557, 7.931, 4.448]]}}, "structure_relaxed_by_dft": {"cubic_cell_side_angstrom": 14.416, "positions_angstrom": {"Ge": [[5.891, 2.582, 9.91], [2.061, 1.713, 13.676], [11.378, 12.092, 10.753], [0.408, 0.562, 1.675], [6.184, 3.667, 6.292], [1.558, 13.391, 7.621], [5.53, 9.706, 5.636], [13.495, 4.594, 4.048], [4.934, 3.965, 12.675], [11.807, 5.298, 11.009], [7.243, 1.64, 3.197], [10.43, 0.456, 12.571], [8.691, 6.925, 1.362]], "In": [[8.134, 14.247, 0.238], [12.569, 5.14, 7.263], [10.207, 3.696, 4.567], [1.282, 9.239, 3.605], [13.233, 1.578, 5.643], [0.343, 11.41, 0.703], [14.216, 12.671, 4.099], [12.516, 12.523, 7.466], [4.137, 11.182, 13.289], [7.881, 11.867, 4.452], [5.451, 13.367, 6.723], [7.631, 9.269, 13.084], [3.73, 7.561, 12.536], [5.934, 5.313, 3.224], [0.027, 7.771, 13.605], [3.658, 14.024, 10.814], [12.177, 8.512, 2.069], [8.745, 11.35, 7.85], [0.378, 6.591, 10.03], [11.675, 8.845, 8.421]], "Se": [[9.975, 10.313, 11.769], [14.089, 0.38, 8.095], [3.161, 0.233, 6.477], [5.696, 0.362, 9.291], [2.592, 6.85, 8.625], [12.342, 13.416, 12.411], [2.007, 1.612, 11.331], [12.832, 9.829, 14.284], [9.728, 8.419, 2.794], [12.411, 2.748, 3.11], [1.501, 9.273, 11.854], [10.24, 6.491, 7.882], [10.515, 2.292, 11.05], [3.629, 3.328, 0.097], [4.99, 13.54, 12.979], [1.964, 7.996, 1.315], [7.302, 3.7, 8.391], [4.456, 6.271, 9.881], [13.039, 6.162, 1.012], [13.115, 13.306, 1.562], [11.94, 13.695, 5.114], [9.691, 5.611, 9.976], [9.419, 1.3, 3.732], [11.064, 3.882, 12.747], [11.149, 2.836, 6.92], [5.209, 11.796, 4.443], [3.78, 3.958, 10.411], [6.753, 2.565, 12.113], [5.703, 1.703, 5.007], [10.944, 10.503, 6.497], [0.475, 5.645, 2.415], [4.641, 9.707, 7.845], [9.256, 9.334, 9.773], [1.045, 0.748, 3.955], [1.51, 11.505, 12.701], [14.39, 2.38, 0.199], [13.097, 10.855, 9.728], [9.202, 11.79, 0.758], [9.277, 4.539, 1.681], [0.579, 11.544, 6.444], [13.873, 7.56, 7.616], [5.472, 9.531, 11.607], [4.062, 4.746, 6.273], [0.327, 3.956, 5.953], [7.09, 10.7, 0.795], [5.955, 11.499, 8.61], [9.201, 7.23, 13.485], [5.81, 6.028, 13.082], [3.62, 4.43, 3.971], [10.006, 12.011, 2.976], [2.004, 11.594, 2.726], [2.337, 12.233, 9.505], [7.743, 5.093, 5.178], [6.475, 7.439, 1.929], [7.146, 3.524, 1.5], [11.699, 6.026, 4.65], [10.318, 1.22, 0.379], [8.112, 13.602, 6.398], [8.376, 13.774, 12.123], [1.59, 5.911, 12.456], [7.867, 9.496, 5.731], [2.377, 14.147, 0.539], [13.495, 4.228, 9.714], [12.605, 7.489, 11.441], [13.222, 9.724, 4.085], [2.405, 8.0, 5.526], [10.268, 13.346, 9.122], [3.927, 9.041, 0.477], [6.211, 14.366, 1.942], [4.477, 7.992, 4.384]]}}, "run_times": ["melt and quench on a learned NEP in LAMMPS, and an anneal on PET-MAD-S 1.6, 6 runs (97 to 103 atoms): 1,103 to 1,173 s each on 4 vCPUs (AMD EPYC).", "r²SCAN+rVV10 relaxation in VASP, 6 runs (97 to 103 atoms): 350 to 2,562 s each on 16 vCPUs (AMD EPYC).", "r²SCAN response to a field in VASP, 4 runs (97 to 103 atoms): 1,531 to 3,299 s each on 16 vCPUs (AMD EPYC, Intel Xeon).", "r²SCAN+rVV10 force constants in VASP, 4 runs (97 to 103 atoms): 544 to 920 s each on 16 vCPUs (AMD EPYC).", "r²SCAN+rVV10 elastic constants in VASP, 6 runs (97 to 103 atoms): 739 to 1,518 s each on 16 vCPUs (AMD EPYC, Intel Xeon).", "HSE06 levels in VASP, 4 runs (97 to 103 atoms): 191 to 302 s each on 16 vCPUs (AMD EPYC, Intel Xeon).", "r²SCAN optical spectrum in VASP, 4 runs (97 to 103 atoms): 316 to 1,008 s each on 16 vCPUs (AMD EPYC, Intel Xeon)."]}